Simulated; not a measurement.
{"formula": "Ca2MnCrN4", "space_group": "Pmmn", "property": "infrared spectrum", "method": {"name": "r²SCAN+U (U = 1 eV on Cr and 1.7 eV on Mn), from the harmonic vibrations at Γ and the Born charges, with those charges from Berry phases, and with the electronic permittivity in HSE06", "program": "dft", "known_error": "In our tests of r²SCAN on 200 measured infrared and Raman lines of 41 crystals, half of the frequencies were within 1.6% and nine in ten within 7%, soft ones worst, but no intensity was compared with a measurement; none of those tests was on a magnet or was in r²SCAN+U."}, "notes": ["By symmetry, the optical modes are 8Ag + 3B1g + 6B2g + 7B3g, seen in Raman spectra alone; 7B1u + 6B2u + 5B3u, seen in infrared spectra alone; and 3Au, seen in neither.", "Only a few kinds of bond are examined in naming a mode's motion, so it may also stretch others.", "The lines are at their harmonic, transverse frequencies, and a negative one is imaginary. Stability away from Γ wasn't calculated. Intensities are areas, averaged over directions and for a mole of the formula as it's written. A relative one has the largest as 100, and is null where symmetry forbids the line. Brackets give the direction of the field that is absorbed. Only the main shares of the kinetic energy are given.", "HSE06, or a U, can also open a gap in a crystal that is really a metal, and an insulator's response then doesn't apply to it.", "The remaining notes are on the crystal's structure and ground state.", "r²SCAN can give a metal moments that are too large, or that the real one lacks, and can choose the wrong order."], "caution": "Some of these results are doubtful; see the notes after them.", "structure": {"origin_choice": 2, "cell": {"a": 5.526, "b": 6.746, "c": 5.696}, "sites": [["Ca", "4e", 0.25, 0.497, 0.2302], ["Mn", "2a", 0.25, 0.25, 0.7675], ["Cr", "2b", 0.25, 0.75, 0.7974], ["N", "4e", 0.25, 0.5273, 0.6423], ["N", "4f", -0.0051, 0.25, 1.0107]], "relaxed_in": "r²SCAN", "starting_structure": "a calculated one from the Alexandria database"}, "values": {"infrared_active_lines": 18, "strongest_line_cm-1": null, "as_calculated_for_the_unstable_structure": {"strongest_line_cm-1": 733, "its_intensity_km_per_mol": 3531, "total_intensity_km_per_mol": 10688, "highest_polar_longitudinal_frequency_cm-1": 908, "lines": [{"frequency_cm-1": -61, "symmetry": "B3u (∥ a)", "relative_intensity": 7, "raman_active": false, "kinetic_energy": "N 69%, Ca 27%"}, {"frequency_cm-1": 48, "symmetry": "Au", "relative_intensity": null, "raman_active": false, "kinetic_energy": "Ca 69%, N 31%"}, {"frequency_cm-1": 108, "symmetry": "B1g", "relative_intensity": null, "raman_active": true, "kinetic_energy": "Ca 78%, N 22%"}, {"frequency_cm-1": 117, "symmetry": "B2g", "relative_intensity": null, "raman_active": true, "kinetic_energy": "Ca 80%"}, {"frequency_cm-1": 136, "symmetry": "B3g", "relative_intensity": null, "raman_active": true, "kinetic_energy": "Mn 51%, N 24%"}, {"frequency_cm-1": 173, "symmetry": "B2g", "relative_intensity": null, "raman_active": true, "kinetic_energy": "Mn 38%, N 34%, Cr 25%"}, {"frequency_cm-1": 173, "symmetry": "Ag", "relative_intensity": null, "raman_active": true, "kinetic_energy": "Mn 74%, Ca 21%"}, {"frequency_cm-1": 179, "symmetry": "B3g", "relative_intensity": null, "raman_active": true, "kinetic_energy": "Ca 91%"}, {"frequency_cm-1": 182, "symmetry": "B2u (∥ b)", "relative_intensity": 0, "raman_active": false, "kinetic_energy": "Ca 64%, N 18%, Mn 17%"}, {"frequency_cm-1": 183, "symmetry": "Ag", "relative_intensity": null, "raman_active": true, "kinetic_energy": "Ca 46%, Cr 34%, N 17%"}, {"frequency_cm-1": 214, "symmetry": "B2u (∥ b)", "relative_intensity": 1, "raman_active": false, "kinetic_energy": "Ca 76%, Mn 21%"}, {"frequency_cm-1": 215, "symmetry": "B3u (∥ a)", "relative_intensity": 13, "raman_active": false, "kinetic_energy": "N 60%, Ca 33%"}, {"frequency_cm-1": 216, "symmetry": "Au", "relative_intensity": null, "raman_active": false, "kinetic_energy": "N 69%, Ca 31%", "motion": "turns CrN₄ groups"}, {"frequency_cm-1": 232, "symmetry": "B2g", "relative_intensity": null, "raman_active": true, "kinetic_energy": "N 47%, Mn 34%, Cr 17%"}, {"frequency_cm-1": 233, "symmetry": "B3g", "relative_intensity": null, "raman_active": true, "kinetic_energy": "Ca 91%"}, {"frequency_cm-1": 234, "symmetry": "B1u (∥ c)", "relative_intensity": 0, "raman_active": false, "kinetic_energy": "Mn 62%, Ca 33%"}, {"frequency_cm-1": 237, "symmetry": "B3u (∥ a)", "relative_intensity": 7, "raman_active": false, "kinetic_energy": "Mn 74%, N 16%"}, {"frequency_cm-1": 253, "symmetry": "B2g", "relative_intensity": null, "raman_active": true, "kinetic_energy": "N 75%", "motion": "turns CrN₄ groups"}, {"frequency_cm-1": 265, "symmetry": "Ag", "relative_intensity": null, "raman_active": true, "kinetic_energy": "Ca 95%"}, {"frequency_cm-1": 268, "symmetry": "B1g", "relative_intensity": null, "raman_active": true, "kinetic_energy": "N 79%, Ca 21%", "motion": "turns CrN₄ groups"}, {"frequency_cm-1": 270, "symmetry": "B3g", "relative_intensity": null, "raman_active": true, "kinetic_energy": "N 43%, Cr 43%", "motion": "shifts CrN₄ groups"}, {"frequency_cm-1": 270, "symmetry": "B2u (∥ b)", "relative_intensity": 22, "raman_active": false, "kinetic_energy": "N 37%, Cr 22%, Mn 22%"}, {"frequency_cm-1": 275, "symmetry": "B1u (∥ c)", "relative_intensity": 0, "raman_active": false, "kinetic_energy": "Ca 89%"}, {"frequency_cm-1": 307, "symmetry": "B1u (∥ c)", "relative_intensity": 17, "raman_active": false, "kinetic_energy": "Ca 43%, Cr 30%, N 20%"}, {"frequency_cm-1": 318, "symmetry": "Ag", "relative_intensity": null, "raman_active": true, "kinetic_energy": "Ca 35%, N 26%, Cr 22%"}, {"frequency_cm-1": 367, "symmetry": "Au", "relative_intensity": null, "raman_active": false, "kinetic_energy": "N 100%", "motion": "bends CrN₄ groups"}, {"frequency_cm-1": 368, "symmetry": "B3g", "relative_intensity": null, "raman_active": true, "kinetic_energy": "N 69%, Mn 24%", "motion": "turns CrN₄ groups"}, {"frequency_cm-1": 382, "symmetry": "B2u (∥ b)", "relative_intensity": 2, "raman_active": false, "kinetic_energy": "N 70%, Mn 16%", "motion": "turns CrN₄ groups"}, {"frequency_cm-1": 417, "symmetry": "B1g", "relative_intensity": null, "raman_active": true, "kinetic_energy": "N 100%", "motion": "bends CrN₄ groups"}, {"frequency_cm-1": 427, "symmetry": "B3u (∥ a)", "relative_intensity": 1, "raman_active": false, "kinetic_energy": "N 50%, Cr 47%", "motion": "bends CrN₄ groups"}, {"frequency_cm-1": 448, "symmetry": "B2g", "relative_intensity": null, "raman_active": true, "kinetic_energy": "N 57%, Cr 34%", "motion": "bends CrN₄ groups"}, {"frequency_cm-1": 452, "symmetry": "B2u (∥ b)", "relative_intensity": 0, "raman_active": false, "kinetic_energy": "N 85%", "motion": "bends CrN₄ groups"}, {"frequency_cm-1": 454, "symmetry": "Ag", "relative_intensity": null, "raman_active": true, "kinetic_energy": "N 96%", "motion": "bends CrN₄ groups"}, {"frequency_cm-1": 485, "symmetry": "B3g", "relative_intensity": null, "raman_active": true, "kinetic_energy": "N 92%", "motion": "bends CrN₄ groups"}, {"frequency_cm-1": 492, "symmetry": "B1u (∥ c)", "relative_intensity": 6, "raman_active": false, "kinetic_energy": "N 89%", "motion": "bends CrN₄ groups"}, {"frequency_cm-1": 504, "symmetry": "Ag", "relative_intensity": null, "raman_active": true, "kinetic_energy": "N 82%, Cr 17%", "motion": "bends CrN₄ groups"}, {"frequency_cm-1": 511, "symmetry": "B1u (∥ c)", "relative_intensity": 3, "raman_active": false, "kinetic_energy": "N 87%", "motion": "bends CrN₄ groups"}, {"frequency_cm-1": 712, "symmetry": "B2g", "relative_intensity": null, "raman_active": true, "kinetic_energy": "N 80%, Cr 19%", "motion": "stretches Cr–N antisymmetrically"}, {"frequency_cm-1": 733, "symmetry": "B2u (∥ b)", "relative_intensity": 100, "raman_active": false, "kinetic_energy": "N 66%, Cr 34%", "motion": "stretches Cr–N antisymmetrically"}, {"frequency_cm-1": 740, "symmetry": "B3u (∥ a)", "relative_intensity": 85, "raman_active": false, "kinetic_energy": "N 81%, Cr 19%", "motion": "stretches Cr–N antisymmetrically"}, {"frequency_cm-1": 789, "symmetry": "B3g", "relative_intensity": null, "raman_active": true, "kinetic_energy": "N 69%, Cr 31%", "motion": "stretches Cr–N antisymmetrically"}, {"frequency_cm-1": 794, "symmetry": "Ag", "relative_intensity": null, "raman_active": true, "kinetic_energy": "N 76%, Cr 23%", "motion": "stretches Cr–N antisymmetrically"}, {"frequency_cm-1": 816, "symmetry": "B1u (∥ c)", "relative_intensity": 32, "raman_active": false, "kinetic_energy": "N 80%, Cr 19%", "motion": "stretches Cr–N antisymmetrically"}, {"frequency_cm-1": 875, "symmetry": "Ag", "relative_intensity": null, "raman_active": true, "kinetic_energy": "N 99%", "motion": "stretches Cr–N symmetrically"}, {"frequency_cm-1": 889, "symmetry": "B1u (∥ c)", "relative_intensity": 5, "raman_active": false, "kinetic_energy": "N 97%", "motion": "stretches Cr–N"}]}}, "ground_state": {"method": "r²SCAN", "program": "dft", "energy_above_hull_meV_per_atom": 81, "magnetic_order": "antiferromagnetic"}, "notes_on_the_results": {"notes": ["In r²SCAN the gap is under 0.3 eV, so the crystal was relaxed again in r²SCAN+U, with a U of 1 eV on Cr and 1.7 eV on Mn. These results are for that crystal, and the structure that is given is the one from which it began. The new cell is 1.5% larger, and its gap on the k-mesh is 0.73 eV. In our tests HSE06's electronic permittivity was 5% below the measured one in MnO, and 7 to 25% below PBEsol+U's in four oxides.", "The second strongest line, at 740 cm⁻¹, is 85% as strong as the strongest, so a small error could make them change places. No line or strength counts as a value, since the structure is unstable.", "The Born charges, as means over directions and each element's atoms, are 2.39 for Ca, 2.33 for Mn, 3.75 for Cr and −2.72 for N. A line's dipole needn't follow from the mean Born charges, since their principal values run from 1.51 to 3.03 for Mn, from 2.66 to 4.60 for Cr and from −5.27 to −1.42 for N.", "An imaginary frequency means that in r²SCAN+U the crystal would distort along that vibration. Moving the atoms along the vibration at 61i cm⁻¹ would lower the space group to Pmn2_1.", "The crystal has no gap in r²SCAN, and a separate run found one of 1.03 eV in HSE06.", "The remaining notes are on the crystal's structure and ground state.", "The ground state's bands, in r²SCAN, touch or overlap only slightly, and that functional can close a real gap."]}, "run_times": {"this_property": ["r²SCAN+U single point, 2 runs (16 atoms, 48 k-points, spin-polarised): 38 to 45 s each on 4 vCPUs (Intel Xeon).", "r²SCAN+U single point, 2 runs (16 atoms, spin-polarised): 10 s (200 k-points) and 27 s (256 k-points) on 16 vCPUs.", "r²SCAN+U search for the lowest filling of the orbitals (16 atoms, 3×3×3 k-mesh, spin-polarised, light settings): 42 s on 4 vCPUs (Intel Xeon).", "r²SCAN+U relaxation (16 atoms, 96 k-points, spin-polarised, 6 steps): 12 s on 16 vCPUs (AMD EPYC).", "r²SCAN+U single point with band energies, 2 runs (16 atoms, 200 k-points, spin-polarised): 32 s (bands at 22 k-points) and 51 s (bands at 108 k-points) on 16 vCPUs (Intel Xeon).", "r²SCAN+U finite-difference Γ-point phonons with their ground state (16 atoms, 96 k-points, spin-polarised): 6.5 min on 16 vCPUs (Intel Xeon).", "r²SCAN+U single point with Berry-phase polarisation, 19 runs (16 atoms, 294 k-points, spin-polarised): 19 to 82 s each on 16 vCPUs, summing to 14 min.", "HSE06 single point (16 atoms, 36 k-points, spin-polarised): 26 s on 16 vCPUs (AMD EPYC).", "HSE06 DFPT permittivity and Born charges with their ground state (16 atoms, 36 k-points, further k-points of its own for the field's response, spin-polarised): 11 min on 32 vCPUs (Intel Xeon).", "Together these used 12 vCPU-hours."]}}